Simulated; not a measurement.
{"title": "The binding of Mn–H pairs in Ir", "host": {"structure": "face-centred cubic", "space_group": "Fm-3m (225)", "sites_in_the_supercell": 108, "its_shortest_side_Å": 11.6}, "method": "Plane-wave PAW DFT in VASP 6.6.1, at 0 K and with no zero-point energy, in one periodic supercell of the ideal crystal. The learned potential PET-MAD proposed starts, and r²SCAN relaxed them. PBEsol and RPBE are single points on those structures, scaled to each one's own volume, and might themselves prefer others. All three share r²SCAN's corrections for a denser k-mesh and for elastic images. Relaxations were at a fixed lattice, at 420 eV on a 2×2×2 shifted mesh. The pairs' began shaken, and any symmetry that they nearly ended with was then made exact. The guests' values are from final single points at 500 eV, on a 4×4×4 shifted mesh, with Gaussian smearing of 0.2 eV extrapolated to none. The denser mesh is 6×6×6 shifted, with r²SCAN's density held, so VASP warns of its stress and forces, which aren't used. The potential relaxed 33 placings of the pair, and r²SCAN 4 of those: the nearest few, and the potential's lowest. So a lower form, or a bound one further apart, can have been missed. Sites are compared without the correction for images, with a replaced atom going to the bulk. Alone, Mn was relaxed with spin. The pairs were relaxed with spin, from one set of starting moments. A run with spin began with a few cycles of PBEsol+U, which aren't meant to converge, so that its moments started full. No value has a U.", "definitions": "A binding energy is the total energy of the two lone guests' cells, less that of the pair's cell and the perfect one, so it's positive where they attract. It's corrected for each cell's elastic energy with its periodic images, by point dipoles in an anisotropic continuum, from r²SCAN's stresses and stiffness in all three methods. Each guest is on the site that r²SCAN found lowest for it alone, of those listed as tried, and may shift in a pair. Only the lowest place of each sort is given, and another, such as a second kind of void, can lie within 0.03 eV. The host lacks only the atoms that the guests replace. No further vacancy, antisite or third guest takes part, and nothing precipitates, though any of those may lie far lower. Spins are collinear, with no spin–orbit coupling. A relaxation volume is that by which the free crystal would swell, and a moment is that in the atom's own sphere. A guest's neighbours are the host's atoms up to 0.35 Å beyond its nearest. A lone guest's offset of under 0.1 Å from its site may only be left from a shaken start.", "lab_check": "Pairs of a substitutional and an interstitial guest missed our mark against measurements. For O with Ti, V and Ta in Nb, r²SCAN binds too weakly by 0.19, 0.14 and 0.24 eV (27, 25 and 80%), so its mean error is 37% of their mean binding, where the mark was 30%. The signs and the order are right. Those measurements (Lauf and Altstetter, Acta Metall. 27, 1979) rest on a model of trapping in alloys of a few per cent. No other host, and no interstitial but O, was checked.", "known_errors": "The cell's size is probably the largest error. Going from 108 to 256 atoms moved r²SCAN's binding energy of the closest pair by 0.004 eV (2%) for Al–Al in Cu and 0.005 (10%) for Cu–Cu in Al, but by 0.08 (48%) for Ti–O in Al, whose greatest fell by 0.06 (60%). So one of under about 0.1 eV may be the cell's, even where the methods agree. Relaxing at the coarser settings can leave 0.02 eV, which is 20% of a weak binding of 0.1 eV. In five cases, denser meshes moved r²SCAN's by up to 0.024 eV (at most 14% of a case's largest), and the other two methods', with the shared correction, by up to 0.04 (at most 42%). In two, a higher cutoff with harder datasets moved them by up to 0.008 eV (5%). Those tests moved a lone guest's relaxation volume by up to 1.3 Å³ (20%). A harder search with the same potential, from another seed, found no lower pair in 6 of 6 cases. All these tests were in Al or Cu, but for one of the self-consistent mesh in Mo. Halving the smearing moves a binding energy by 0.005 eV on average (5% of a weak one), and by up to 0.025. No second code has repeated these values.", "host's_volume_per_atom_Å³": {"r²SCAN": 14.3, "PBEsol": 14.09, "RPBE": 14.69}, "lone_guests_in_r²SCAN": {"Mn": {"site": "in place of Ir", "neighbours_Å": "12 Ir at 2.71", "off_its_site_Å": 0.0, "Bader_charge": 0.99, "moment_μB": 3.54, "relaxation_volume_Å³": -1.0, "principal_elastic_dipoles_eV": [-2.4, -2.4, -2.4]}, "H": {"site": "between the sites", "other_sites_tried_eV_above_it": {"off-centre in a vacancy of Ir": 0.67}, "neighbours_Å": "1 Ir at 1.93, 4 Ir at 1.97, 1 Ir at 2.01", "Bader_charge": 0.01, "relaxation_volume_Å³": 2.6, "principal_elastic_dipoles_eV": [6.1, 6.1, 6.1]}}, "pairs": [{"distance_Å": 1.76, "binding_energy_eV": {"r²SCAN": 0.116, "PBEsol": -0.015, "RPBE": 0.054}, "of_which_the_corrections_eV": {"for_images": -0.001, "to_the_densest_mesh": -0.007}, "r²SCAN": {"shared_neighbours": 3, "change_in_relaxation_volume_Å³": 0.7, "host's_largest_move_Å": 0.08, "Mn": {"neighbours_Å": "3 Ir at 2.63, 6 Ir at 2.72, 3 Ir at 2.88", "off_its_site_Å": 0.12, "Bader_charge": 0.99, "moment_μB": 3.54}, "H": {"neighbours_Å": "3 Ir at 1.76", "Bader_charge": -0.21, "moment_μB": -0.01}}}, {"distance_Å": 1.98, "binding_energy_eV": {"r²SCAN": 0.165, "PBEsol": 0.162, "RPBE": 0.146}, "of_which_the_corrections_eV": {"for_images": -0.002, "to_the_densest_mesh": -0.004}, "r²SCAN": {"shared_neighbours": 4, "change_in_relaxation_volume_Å³": -0.2, "host's_largest_move_Å": 0.05, "Mn": {"neighbours_Å": "4 Ir at 2.68, 4 Ir at 2.72, 4 Ir at 2.78", "off_its_site_Å": 0.06, "Bader_charge": 0.99, "moment_μB": 3.55}, "H": {"neighbours_Å": "4 Ir at 1.95, 1 Ir at 1.98", "Bader_charge": -0.04, "moment_μB": 0.0}}}, {"distance_Å": 3.28, "binding_energy_eV": {"r²SCAN": 0.05, "PBEsol": 0.027, "RPBE": 0.034}, "of_which_the_corrections_eV": {"for_images": -0.002, "to_the_densest_mesh": -0.002}, "r²SCAN": {"shared_neighbours": 3, "change_in_relaxation_volume_Å³": 0.0, "host's_largest_move_Å": 0.05, "Mn": {"neighbours_Å": "3 Ir at 2.71, 9 Ir at 2.72", "off_its_site_Å": 0.01, "Bader_charge": 0.99, "moment_μB": 3.57}, "H": {"neighbours_Å": "3 Ir at 1.93, 3 Ir at 2.00", "Bader_charge": 0.01, "moment_μB": 0.0}}}, {"distance_Å": 4.3, "binding_energy_eV": {"r²SCAN": 0.018, "PBEsol": 0.02, "RPBE": 0.017}, "of_which_the_corrections_eV": {"for_images": -0.002, "to_the_densest_mesh": -0.003}, "r²SCAN": {"shared_neighbours": 1, "change_in_relaxation_volume_Å³": 0.0, "host's_largest_move_Å": 0.06, "Mn": {"neighbours_Å": "1 Ir at 2.68, 7 Ir at 2.71, 4 Ir at 2.72", "off_its_site_Å": 0.0, "Bader_charge": 0.99, "moment_μB": 3.54}, "H": {"neighbours_Å": "1 Ir at 1.95, 3 Ir at 1.97, 1 Ir at 1.98, 1 Ir at 1.99", "Bader_charge": 0.0, "moment_μB": 0.0}}}], "greatest_binding_energy_of_these_eV": {"r²SCAN": 0.165, "PBEsol": 0.162, "RPBE": 0.146}, "the_methods'_agreement": {"the_closest_form": "attracts in r²SCAN and RPBE; is within 0.02 eV of no binding in PBEsol", "each_method's_lowest_form": "attracts in r²SCAN, PBEsol and RPBE", "methods_that_prefer_another_form_than_r²SCAN's_by_over_0.02_eV": "none"}, "pairing_constant": {"about": "The number of pairs over the product of the lone guests' numbers, all three counted per host atom, in a dilute solution at equilibrium. It's summed over the listed forms that bind, each by its number of orientations, and has no vibrational or magnetic entropy, so it's good only to an order of magnitude at best. It's less sure where a lone guest rattles on its site, as F does in Cu, whose 24 orientations could as well count as one. The guests may not move fast enough to reach it.", "log10_at_100_°C": {"r²SCAN": 3.1, "PBEsol": 3.0, "RPBE": 2.8}, "log10_at_400_°C": {"r²SCAN": 2.3, "PBEsol": 2.2, "RPBE": 2.1}}, "atoms_near_r²SCAN's_lowest_pair_Å": "Mn 0.00 0.00 0.00; H 0.00 0.00 -1.98; Ir -1.95 0.00 -1.98; Ir 0.00 1.95 -1.98; Ir 1.95 0.00 -1.98; Ir 0.00 -1.95 -1.98; Ir 0.00 0.00 -3.96; Ir -1.92 0.00 1.86; Ir 0.00 1.92 1.86; Ir 1.92 0.00 1.86; Ir 0.00 -1.92 1.86; Ir -1.92 1.92 -0.05; Ir 1.92 1.92 -0.05; Ir -1.92 -1.92 -0.05; Ir 1.92 -1.92 -0.05; Ir -1.93 1.93 -3.92; Ir 1.93 1.93 -3.92; Ir -1.93 -1.93 -3.92; Ir 1.93 -1.93 -3.92", "run_times": ["a reference's energy against its size, by r²SCAN in VASP (1 atoms): 72 s on 32 vCPUs (AMD EPYC).", "a reference's energy against its size, by PBEsol in VASP (1 atoms): 39 s on 32 vCPUs (AMD EPYC).", "a reference's energy against its size, by RPBE in VASP (1 atoms): 39 s on 32 vCPUs (AMD EPYC).", "a relaxation by r²SCAN at the quick settings, in VASP, 10 runs (108 to 109 atoms): 676 to 6,413 s each on 32 vCPUs (AMD EPYC, Intel Xeon).", "the strained host, for its stiffness, by r²SCAN in VASP, 6 runs (1 atoms): 313 to 358 s each on 32 vCPUs (AMD EPYC, Intel Xeon).", "tests of the perfect cell for a distortion and a moment, by r²SCAN in VASP (108 atoms): 4,508 s on 32 vCPUs (AMD EPYC).", "a single point by r²SCAN at the final settings, and on a denser mesh with its density held, in VASP, 8 runs (108 to 109 atoms): 1,880 to 28,460 s each on 32 vCPUs (AMD EPYC, Intel Xeon).", "a search with the learned potential PET-MAD, 6 runs: 41 to 249 s each on 8 vCPUs (AMD EPYC, Intel Xeon).", "a single point by PBEsol at the final settings, in VASP, 7 runs (108 to 109 atoms): 328 to 5,340 s each on 32 vCPUs (AMD EPYC, Intel Xeon).", "a single point by RPBE at the final settings, in VASP, 7 runs (108 to 109 atoms): 547 to 10,648 s each on 32 vCPUs (AMD EPYC, Intel Xeon)."]}